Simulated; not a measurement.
{"formula": "Pb2Mn2CrO9", "space_group": "P-1", "property": "electronic permittivity and Born charges", "method": {"name": "HSE06 perturbation theory, with the ions held, on the structure from r²SCAN+U (U = 1.7 eV on Mn and 1 eV on Cr), in its magnetic order", "program": "dft", "known_error": "In our tests of HSE06 on 15 magnetic insulators, beside four in which it gave no value or didn't finish, the electronic permittivity was typically 6% from the measured one, and no crystal's mean error was much over 10%, except in two compounds of Eu, whose values were 20 and 51% too high."}, "notes": ["The indices and the reflectance, at normal incidence, hold well below the gap and above the vibrations, and the polarisability is by Clausius and Mossotti's relation. A single permittivity is a mean over directions, and the single index and the reflectance follow from the mean electronic permittivity. The principal indices are listed lowest first, and the birefringence is their spread.", "Tensors have x along a and y in the plane of a and b, and a Born tensor is that of the atom at its site's listed position, with a row for each direction of the field. An element's sites are numbered in the structure's order.", "The structure's stability wasn't tested in HSE06.", "The values leave out spin–orbit coupling.", "The remaining notes are on the crystal's structure and ground state.", "In our tests on oxides, the gap in r²SCAN with a U missed measured ones by 0.5 eV on average, and was about as often too wide as too narrow.", "r²SCAN+U can choose the wrong magnetic order, or give one to a crystal that really has none."], "caution": "The crystal's structure or ground state is in some doubt; see the notes after the results.", "structure": {"cell": {"a": 5.018, "b": 7.582, "c": 10.391, "alpha": 91.49, "beta": 98.96, "gamma": 109.28}, "sites": [["Pb", "2i", -0.0114, 0.1072, 0.3231], ["Pb", "2i", 0.4004, 0.4626, 0.7613], ["Mn", "2i", 0.0983, 0.6955, -0.0015], ["Mn", "2i", 0.3034, 0.1055, 0.0065], ["Cr", "2i", 0.3115, 0.7348, 0.4511], ["O", "2i", 0.0509, 0.8268, 0.4353], ["O", "2i", 0.0548, 0.9066, 0.0958], ["O", "2i", 0.0792, 0.4859, 0.8963], ["O", "2i", 0.1906, 0.5146, 0.3946], ["O", "2i", 0.2412, 0.2867, 0.1091], ["O", "2i", 0.3295, 0.8904, 0.9028], ["O", "2i", 0.4528, 0.1525, 0.6347], ["O", "2i", 0.4546, 0.7618, 0.6088], ["O", "2i", 0.4677, 0.7283, 0.0897]], "relaxed_in": "r²SCAN+U (U = 1.7 eV on Mn and 1 eV on Cr)", "starting_structure": "a measured one from the Crystallography Open Database"}, "values": {"electronic_permittivity": 5.51, "refractive_index": 2.35, "principal_refractive_indices": [2.226, 2.353, 2.456], "birefringence": 0.23, "reflectance_below_the_gap": 0.162, "electronic_polarisability_Å3_per_formula_unit": 26.3, "electronic_permittivity_tensor": [[5.99, -0.11, -0.14], [-0.11, 5.56, 0.05], [-0.14, 0.05, 4.98]], "born_charges_e": [{"site": "Pb1", "mean": 3.86, "tensor": [[3.69, 0.11, -0.1], [0.24, 3.58, -0.1], [-0.03, -0.19, 4.31]]}, {"site": "Pb2", "mean": 3.56, "tensor": [[3.21, -0.11, -0.19], [-0.15, 3.19, 0.11], [-0.25, -0.17, 4.27]]}, {"site": "Mn1", "mean": 4.23, "tensor": [[4.89, -0.29, 0.61], [-0.11, 5.73, 0.01], [0.55, -0.08, 2.06]]}, {"site": "Mn2", "mean": 4.2, "tensor": [[5.97, 0.28, -0.84], [0.16, 4.71, 0.13], [-0.5, 0.3, 1.9]]}, {"site": "Cr", "mean": 3.42, "tensor": [[3.63, -0.25, 0.22], [-0.32, 3.17, -0.13], [-0.06, 0.42, 3.47]]}, {"site": "O1", "mean": -2.14, "tensor": [[-3.39, 1.65, -0.44], [1.26, -1.77, 0.22], [0.09, 0.07, -1.27]]}, {"site": "O2", "mean": -2.41, "tensor": [[-2.96, -0.02, 0.27], [0.03, -2.86, -0.29], [0.22, -0.28, -1.42]]}, {"site": "O3", "mean": -2.3, "tensor": [[-1.97, 0.05, 1.25], [0.09, -3.19, -0.12], [1.0, 0.02, -1.74]]}, {"site": "O4", "mean": -1.58, "tensor": [[-0.8, 0.18, 0.24], [-0.02, -2.86, -0.81], [0.22, -1.18, -1.09]]}, {"site": "O5", "mean": -2.43, "tensor": [[-2.78, 0.44, -0.35], [0.39, -2.29, -0.88], [-0.33, -0.69, -2.21]]}, {"site": "O6", "mean": -2.49, "tensor": [[-2.99, 0.14, -0.35], [0.14, -2.62, 0.04], [-0.36, 0.01, -1.85]]}, {"site": "O7", "mean": -1.61, "tensor": [[-2.01, -1.37, 1.06], [-0.93, -1.6, 0.62], [1.05, 0.68, -1.22]]}, {"site": "O8", "mean": -1.98, "tensor": [[-1.5, -0.14, -0.86], [-0.13, -1.01, 0.12], [-1.01, 0.19, -3.42]]}, {"site": "O9", "mean": -2.33, "tensor": [[-3.0, -0.67, -0.53], [-0.63, -2.18, 1.09], [-0.6, 0.92, -1.8]]}]}, "ground_state": {"method": "r²SCAN+U", "program": "dft", "energy_above_hull_meV_per_atom": 0, "magnetic_order": "ferromagnetic", "kind_of_order_is_decided_in_this_method": false}, "notes_on_the_results": {"notes": ["The remaining notes are on the crystal's structure and ground state.", "The magnetic order is undecided, since the lowest states are too close to rank with confidence.", "The gap depends on the order: in r²SCAN+U and on the same k-points, another state, with opposed spins and no net moment, has a gap that is 0.27 eV wider."]}, "run_times": {"this_property": ["HSE06 single point (28 atoms, 16 k-points, spin-polarised): 55 s on 16 vCPUs (AMD EPYC).", "HSE06 DFPT permittivity and Born charges with their ground state (28 atoms, 16 k-points, further k-points of its own for the field's response, spin-polarised): 11 min on 32 vCPUs (Intel Xeon).", "Together these used 6.0 vCPU-hours."]}}